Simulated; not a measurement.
{"formula": "Bi2Sn2O7", "space_group": "Cc", "property": "spin–orbit splittings at the band edges", "method": {"name": "r²SCAN with spin–orbit coupling", "program": "dft", "known_error": "In our tests on 11 semiconductors with no atom heavier than tellurium, r²SCAN's split-off energies were typically 5% under the measured ones (in Carrier and Wei, arXiv:cond-mat/0403409), while its gaps are usually too narrow, and its spin splittings have had only one test against measurement (Sakano et al., arXiv:1205.3005)."}, "notes": ["The bands, and so the gap, were made self-consistent with spin–orbit coupling, with no atom moved.", "Coordinates of k are in the reciprocal axes of the conventional cell.", "The remaining notes are on the crystal's structure and ground state.", "With spin–orbit coupling a gap in r²SCAN is usually too narrow, so it needn't be nearer the real one than the gap without."], "caution": "The crystal's structure or ground state is in some doubt; see the notes after the results.", "structure": {"cell": {"a": 13.201, "b": 7.563, "c": 13.179, "beta": 110.02}, "sites": [["Bi", "4a", 0, 0.0159, 0], ["Bi", "4a", 0.0426, 0.4739, 0.5024], ["Bi", "4a", 0.0578, 0.2458, 0.7663], ["Bi", "4a", 0.2814, 0.2075, 0.0367], ["Sn", "4a", 0.0277, 0.2474, 0.2673], ["Sn", "4a", 0.2762, 0.4955, 0.264], ["Sn", "4a", 0.2803, 0.251, 0.5205], ["Sn", "4a", 0.2811, -0.0007, 0.774], ["O", "4a", 0.1068, 0.2453, 0.9463], ["O", "4a", 0.1136, 0.4563, 0.2354], ["O", "4a", 0.1172, 0.2617, 0.432], ["O", "4a", 0.1174, 0.0389, 0.2416], ["O", "4a", 0.234, 0.2527, 0.7969], ["O", "4a", 0.2337, 0.4495, 0.6019], ["O", "4a", 0.2518, 0.045, 0.61], ["O", "4a", 0.3063, 0.2464, 0.223], ["O", "4a", 0.313, 0.0405, 0.4368], ["O", "4a", 0.323, 0.4377, 0.4277], ["O", "4a", 0.4397, 0.4476, 0.8131], ["O", "4a", 0.4408, 0.2738, 0.6073], ["O", "4a", 0.4425, 0.0571, 0.8162], ["O", "4a", 0.4777, 0.2552, 0.0673]], "relaxed_in": "r²SCAN", "starting_structure": "a calculated one from the Open Quantum Materials Database"}, "values": {"r²SCAN_gap_without_the_coupling_eV": 3.1, "r²SCAN_gap_with_the_coupling_eV": 2.7, "valence_top_at": "near k = (0.42, 0.42, −0.08)", "conduction_bottom_at": "near k = (0.02, 0.02, −0.02)", "valence_spin_splitting_meV": 2, "valence_spin_splitting_coefficient_α_eV_Å": "under 0.05", "conduction_spin_splitting_meV": 8, "conduction_spin_splitting_coefficient_α_eV_Å": 0.2}, "measured": ["Measured on Bi2Sn2O7 (phase not stated): optical gap 2.75 eV (Tauc plot, hydrothermal powder, UV-vis diffuse reflectance).", "Measured on Bi2Sn2O7 (phase not stated): optical gap 2.79 eV (powder, direct-transition Tauc plot, UV-vis diffuse reflectance)."], "ground_state": {"method": "r²SCAN", "program": "dft", "energy_above_hull_meV_per_atom": 0, "magnetic_order": "none"}, "notes_on_the_results": {"notes": ["Without the coupling, the conduction edge at Γ has three levels within 546 meV. With it, the second pair of levels there lies 510 meV higher than the first, and the third 678 meV higher. The closest fit to one threefold level has a split-off energy of 341 meV. That doesn't count as a value, since levels so far apart may be unrelated, and fit by chance.", "Without the coupling, the valence edge isn't a threefold level that lies clear of the other bands, so it gets no split-off energy.", "Spins at the valence edge: the band's two branches lie 2.1 meV apart. The edge lies 0.098 Å⁻¹ from the zone-boundary point k = (0.5, 0.5, 0), where time reversal makes them meet, and 1.1 meV higher than the band there. Near that point they have no splitting that is linear in k, or one with a coefficient under 0.05 eV Å. The fit gives about 0.025, which is too small to be resolved here.", "Spins at the conduction edge: the band's two branches lie 8.4 meV apart. The edge lies 0.021 Å⁻¹ from Γ, where time reversal makes them meet, and under 1 meV lower than the band there. Near Γ they part by 2αk, with a linear coefficient α of 0.20 eV Å roughly across [3 0 2] and next to nothing along it. The spins mix Rashba's pattern with Dresselhaus's. Their component along any one axis makes up at most 51% of their squared length, with each direction of k weighted by its splitting squared. Rashba's pattern makes up 35% of the spins' squared length, with the same weights.", "The remaining notes are on the crystal's structure and ground state.", "Learned potentials relaxed some other structures of this formula and put them higher, and DFT didn't calculate them, so one may still be lower.", "The ground state's band edges weren't searched for again with spin–orbit coupling, so its gap with that may be too wide.", "Without spin–orbit coupling, a wide gap in r²SCAN of an oxide of Bi is typically within about 10% of the measured edge of absorption."]}, "run_times": {"this_property": ["r²SCAN+SOC single point with band energies (44 atoms, 18 k-points, with a search for the band edges over many further k-points): 4.6 min on 16 vCPUs (AMD EPYC)."]}}